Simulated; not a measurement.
{"formula": "Sc3Ni4Sn4", "space_group": "Immm", "property": "optical response and colour of a metal", "method": {"name": "r²SCAN", "program": "dft", "known_error": "In our tests on 21 metals, its reflectance near 633 nm missed the measured one by 4 percentage points in the median, but by 19 to 28 in copper, TiN and AuAl₂, and in an earlier test by 38 in VN."}, "notes": ["The spectrum is that of independent particles, without local fields or spin–orbit coupling. The free electrons' damping isn't calculated, but taken as 0.1 eV. The transitions between bands are smeared by 0.1 eV, and their lifetimes, which would smooth peaks and dips, are left out.", "A reflectance is a flat surface's at normal incidence, and the colour is that of its mirror reflection in daylight. They and ε are means over polarisations. The film is free-standing and has that mean ε, and the sunlight is AM1.5G. The sphere is far smaller than the wavelength, and a value for a range is a mean over photon energy.", "The lowest plasmon is taken as the first energy at which ε₁ rises through zero with an ε₂ under 2, or under 5 if that zero is sharp. The strongest peak of energy loss can lie far higher. Over 8 eV ε₁ often grazes zero, so the plasmon can be many eV wide, and another zero could have counted. Its energy hasn't been tested against measurement.", "The remaining notes are on the crystal's structure and ground state.", "r²SCAN puts grey tin, the reference for Sn, about 0.1 eV per atom too far below white tin, the metal (against the real difference in Mehl et al., arXiv:2010.07168). So a metal's formation energy can be about 0.1 eV too high for each Sn atom, as our fit to measured intermetallics also finds, with a wide scatter. That changes its energy above the hull only where elemental Sn is a competing phase."], "caution": "The crystal's structure or ground state is in some doubt; see the notes after the results.", "structure": {"cell": {"a": 4.43, "b": 3.379, "c": 26.451}, "sites": [["Sc", "2a", 0, 0, 0], ["Sc", "4j", 0.5, 0, 0.1484], ["Ni", "4i", 0, 0, 0.2629], ["Ni", "4j", 0.5, 0, 0.4049], ["Sn", "4i", 0, 0, 0.4459], ["Sn", "4j", 0.5, 0, 0.3099]], "relaxed_in": "r²SCAN", "starting_structure": "a guess, made by putting other elements into a known structure and scaling its cell"}, "values": {"unscreened_plasma_energy_of_free_electrons_eV": 3.28, "least_unscreened_plasma_energy_over_polarisations_eV": 1.69, "polarisation_of_plasmon_and_onset": "along b", "lowest_plasmon_eV": 15.51, "interband_onset_eV": null, "reflectance_percent": {"450 nm": 47, "550 nm": 45, "633 nm": 48, "650 nm": 48}, "permittivity_at_633_nm": {"ε1": 2.3, "ε2": 16}, "interband_ε2": {"0.5 eV": 44, "0.75 eV": 42, "1 eV": 36, "1.25 eV": 26, "1.5 eV": 18, "2 eV": 16, "3 eV": 14, "5 eV": 8.6}, "colour_CIELAB": {"L*": 73, "a*": 3, "b*": -1, "C*": 3}, "sunlight_absorbed_by_an_opaque_piece_percent": 46, "daylight_through_a_10_nm_film_percent": 30, "width_of_hyperbolic_range_eV": 0.0, "absorption_of_a_small_sphere_in_water_um2_per_um3": {"400 to 700 nm": 15, "700 to 1350 nm": 6.3}, "mean_interband_ε2_from_800_to_2500_nm": 32}, "ground_state": {"method": "r²SCAN", "program": "dft", "energy_above_hull_meV_per_atom": 152, "magnetic_order": "none"}, "notes_on_the_results": {"notes": ["The free electrons' plasma energy is 3.28 eV (2.9 along a, 4.6 along b and 1.7 along c). The plasmon is given for light polarised along b, where the crystal conducts best. That polarisation's ε₁ first rises through zero at 1.78 eV, but with an ε₂ of 13 that is too damped to count as a plasmon. The lowest zero that is sharp, or has little loss, is the plasmon at 15.51 eV.", "For light polarised along b, the ε₂ of the transitions between bands is already over 1 at 0.3 eV, the lowest energy that is looked at, so no onset is given. A clear window, in which it stays under 1 just above the plasmon, is looked for only where the plasmon lies under 5 eV.", "At 633 nm, depending on the polarisation, it reflects 47% along a, 46% along b and 51% along c, a contrast of 6 points by the unrounded values.", "The absorption of a small sphere of it in water has no strong, clear peak between 0.5 and 5 eV, but rises to 59 μm² per μm³ by 5 eV. The sphere's plasmon needs ε₁ near −3.5 and a small ε₂.", "From 0.3 eV, the lowest energy that is looked at, to 1.78 eV, ε₁ is negative for one polarisation and positive for another, and that is the widest of several such stretches. But to count as hyperbolic it has to be larger in size than ε₂ in both, and no such range is 0.05 eV wide. Within that stretch it comes nearest at 0.72 eV, where ε is 19 + 25i along a, −32 + 34i along b and 26 + 71i along c.", "The remaining notes are on the crystal's structure and ground state.", "The crystal's relaxation moved far from the starting structure.", "Another structure of this formula, one built by analogy with a form of Sc₃Ni₄Ge₄, in space group Immm too but with its atoms arranged differently, lies 79 meV per atom below the crystal."]}, "run_times": {"this_property": ["r²SCAN single point with independent-particle optics (11 atoms, 320 k-points, 160-point k-mesh for the optics, 178 bands, k·p interpolation between the k-points): 3.1 min on 4 vCPUs (Intel Xeon)."]}}